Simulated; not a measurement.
{"formula": "RhGa", "space_group": "Pm-3m", "property": "relaxed structure and ground state", "method": {"name": "SCAN", "program": "VASP 6.6.1", "in_general": "The crystal is relaxed with density functional theory in VASP, a plane-wave PAW code, using SCAN, a meta-GGA functional, with spin. DFT starts from a learned potential's guess (PET-MAD or PET-OMat) where that lies near the starting structure, and from the starting structure too where the guess goes far. A few collinear magnetic orders are tried wherever a moment survives, and the relaxation keeps the starting symmetry unless such an order lowers it. All this is at 0 K, for perfectly ordered crystals, without zero-point energy, spin–orbit coupling, a Hubbard U or long-range dispersion forces. VASP gives the energies, forces and stresses, and our own optimiser moves the atoms and the cell, with the stress corrected for the finite cutoff."}, "values": {"volume_Å3_per_atom": 13.36, "density_g_per_cm3": 10.73, "formation_energy_eV_per_atom": -0.708, "band_gap_eV": 0.0, "magnetic_order": "none"}, "structure": {"cell": {"a": 2.989}, "sites": [["Rh", "1a", 0, 0, 0], ["Ga", "1b", 0.5, 0.5, 0.5]], "relaxed_in": "SCAN", "starting_structure": "a measured one from the Crystallography Open Database", "before_relaxation": {"space_group": "Pm-3m", "cell": {"a": 3.003}, "sites": [["Rh", "1a", 0, 0, 0], ["Ga", "1b", 0.5, 0.5, 0.5]]}}, "measured": ["Measured at an unlisted temperature: a = 3.003 Å (Schulz et al., Journal of Phase Equilibria, 1991; COD 1540930). The relaxed volume is 1.4% smaller."], "notes_on_the_results": {"notes": ["Relaxed RhGa: space group Pm-3m, 2 atoms in the primitive cell, 13.36 Å³ per atom, 10.73 g/cm³", "Neighbours: Rh has 8 Ga at 2.59 Å and 6 Rh at 2.99 Å. Ga has 8 Rh at 2.59 Å and 6 Ga at 2.99 Å.", "Formation energy: −0.708 eV per atom, from fcc Rh (space group Fm-3m) and α-Ga (space group Cmce).", "Magnetism: no moments. No lower state came from starting with parallel spins. The first, coarse run had moments, which died in the relaxation.", "Band gap (SCAN): none, so it is a metal. Its electrons could fill whole bands, but these overlap the next by at least 1.34 eV. The density of states at the Fermi level, averaged over about 0.1 eV, is 0.29 per eV per atom."]}, "run_times": {"this_calculation": ["VASP, SCAN single point, 3 runs (2 atoms, light settings): from 43 s (256 k-points, spin-polarised) to 2.0 min (1,458 k-points) on 4 vCPUs (Intel Xeon), summing to 3.7 min.", "The learned potential PET-OMat, finite-difference Hessian to precondition DFT's relaxation, 3 runs (2 atoms): 8 to 13 s each on 4 vCPUs (AMD EPYC), summing to 31 s.", "VASP, SCAN relaxation, 3 runs (2 atoms, 3 steps): from 2.8 min (13×13×13 k-mesh, spin-polarised) to 3.9 min (4,394 k-points) on 4 vCPUs (Intel Xeon), summing to 9.8 min.", "VASP, SCAN single point with band energies (2 atoms, 1,458 k-points, bands at 146 k-points): 5.2 min on 4 vCPUs (Intel Xeon).", "Together these used 77 vCPU-minutes."]}}